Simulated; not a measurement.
{"formula": "Ti8GeSi7", "space_group": "P-1", "property": "phonon spectrum", "method": {"name": "harmonic phonons by finite displacements in r²SCAN", "program": "The DFT code for the forces and phonopy 4.13 for the interpolation, with our own scripts for the force constants and sums", "known_error": "In our tests on crystals that r²SCAN makes metals without moments, the entropy at 298 K was typically 2% from the measured one and at worst 13% too low (13 crystals), the highest optical frequency at Γ, without any longitudinal shift, typically 4% and at worst 14% (14), and the zone's boundary wasn't tested."}, "notes": ["The force constants are from frozen waves at 8 distinct wavevectors, on a superlattice that is at least 16 Å across.", "The electrons are smeared by 0.15 eV, which weakens any anomaly that comes from the Fermi surface.", "The sums over the modes are given whether or not the crystal survives to each temperature, and leave out anharmonicity, thermal expansion and the electrons' part.", "The k-points can move a metal's low modes far: in our tests a denser mesh raised one by half in one metal, and made a large imaginary one real in another.", "An instability that the Fermi surface causes between the calculated wavevectors could be missed, as could a weak one to a uniform strain.", "The Debye temperature is that of a Debye spectrum with the same mean frequency, and can lie far from the usual one, which rests on the sound waves.", "The dispersion's lines are in the reciprocal axes of the conventional cell, and run from Γ up to the wave that doubles the primitive cell. A point with * is interpolated, which is least sure for the lowest branches, and can make a real mode imaginary. Only the lowest and the highest modes are listed, and … stands for the rest.", "Wavevectors q are in the reciprocal axes of the conventional cell."], "structure": {"cell": {"a": 8.227, "b": 8.233, "c": 8.837, "alpha": 110.16, "beta": 110.12, "gamma": 105.11}, "sites": [["Ti", "2i", 0.0361, 0.2114, 0.3754], ["Ti", "2i", 0.0871, 0.405, 0.1279], ["Ti", "2i", 0.1625, 0.8411, 0.3771], ["Ti", "2i", 0.2143, 0.0393, 0.1246], ["Ti", "2i", 0.2862, 0.4585, 0.872], ["Ti", "2i", 0.3359, 0.6592, 0.6243], ["Ti", "2i", 0.4129, 0.0894, 0.8751], ["Ti", "2i", 0.4608, 0.2888, 0.6227], ["Ge", "2i", 0.2594, 0.7118, 0.1248], ["Si", "2i", 0.0121, 0.4679, 0.625], ["Si", "2i", 0.0934, 0.1368, 0.8748], ["Si", "2i", 0.1565, 0.112, 0.625], ["Si", "2i", 0.2382, 0.7831, 0.8725], ["Si", "2i", 0.344, 0.3869, 0.3751], ["Si", "2i", 0.4068, 0.3622, 0.1249], ["Si", "2i", 0.49, 0.0353, 0.3773]], "relaxed_in": "r²SCAN", "starting_structure": "an ordered model of a disordered alloy, made by putting other elements into a structure from the Materials Project or the Crystallography Open Database and relaxing it with the learned potential PET-OMat"}, "values": {"has_imaginary_modes": false, "highest_frequency_cm-1": 465, "optical_frequencies_at_gamma_cm-1": [139, 146, 150, 155, 157, 157, 164, 167, 169, 172, 174, 176, 178, 179, 187, 190, 191, 198, 199, 200, 200, 210, 217, 218, 224, 225, 230, 232, 240, 241, 243, 245, 249, 251, 255, 257, 257, 258, 258, 261, 262, 263, 263, 265, 267, 268, 271, 274, 286, 286, 289, 307, 316, 320, 321, 322, 327, 329, 329, 337, 338, 342, 342, 349, 349, 354, 355, 357, 359, 359, 366, 371, 373, 379, 383, 385, 386, 393, 394, 398, 400, 416, 423, 425, 425, 437, 444, 446, 454, 454, 457, 459, 461], "frequencies_at_zone_boundary_cm-1": {"q = (0, 1/2, 1/2)": [93, 98, 116, 120, 144, 147, 148, 156, 160, 163, 168, 173, 175, 176, 179, 184, 186, 189, 192, 192, 196, 199, 205, 206, 207, 207, 213, 216, 217, 218, 220, 224, 227, 231, 238, 239, 242, 243, 247, 250, 255, 256, 258, 262, 262, 262, 268, 269, 276, 280, 281, 285, 297, 297, 312, 319, 325, 326, 330, 331, 333, 333, 336, 337, 338, 345, 349, 350, 353, 353, 355, 360, 363, 368, 373, 376, 378, 380, 383, 387, 387, 395, 399, 400, 418, 420, 427, 438, 439, 440, 448, 450, 456, 458, 460, 463], "q = (1/2, 0, 1/2)": [93, 97, 115, 119, 141, 149, 153, 157, 159, 164, 165, 172, 175, 176, 179, 182, 188, 190, 192, 195, 195, 196, 200, 201, 209, 210, 212, 213, 216, 218, 226, 228, 231, 231, 238, 238, 242, 244, 245, 253, 255, 257, 257, 258, 260, 266, 267, 268, 273, 275, 286, 289, 292, 294, 314, 314, 324, 329, 330, 331, 335, 336, 336, 341, 342, 342, 347, 348, 350, 351, 354, 358, 366, 369, 375, 377, 378, 379, 384, 386, 390, 394, 396, 399, 420, 421, 426, 437, 440, 442, 447, 450, 457, 457, 461, 463], "q = (0, 1/2, 0)": [94, 96, 118, 118, 145, 145, 151, 153, 164, 164, 167, 172, 175, 176, 179, 180, 186, 190, 191, 194, 195, 196, 204, 208, 209, 209, 211, 216, 217, 218, 224, 224, 226, 232, 236, 238, 242, 243, 249, 250, 253, 256, 258, 259, 263, 265, 265, 268, 272, 274, 287, 290, 294, 295, 317, 318, 324, 324, 328, 330, 333, 334, 336, 337, 343, 344, 347, 351, 352, 355, 355, 355, 365, 367, 374, 375, 379, 379, 383, 386, 393, 394, 396, 401, 418, 420, 428, 437, 438, 441, 448, 450, 456, 458, 460, 463], "q = (1/2, 0, 0)": [95, 95, 116, 118, 142, 148, 153, 158, 162, 166, 166, 169, 173, 174, 180, 184, 188, 188, 192, 192, 195, 199, 199, 202, 203, 209, 215, 215, 216, 217, 226, 228, 231, 234, 236, 239, 240, 242, 247, 251, 255, 256, 260, 261, 265, 265, 270, 270, 274, 276, 279, 280, 293, 294, 318, 319, 326, 327, 328, 331, 334, 335, 339, 341, 342, 343, 346, 349, 349, 351, 354, 356, 366, 370, 375, 375, 378, 378, 384, 387, 388, 396, 396, 400, 420, 421, 426, 437, 440, 442, 446, 449, 457, 457, 461, 464], "q = (0, 0, 1/2)": [97, 101, 120, 124, 135, 136, 156, 157, 165, 167, 172, 175, 176, 178, 180, 184, 192, 194, 197, 198, 200, 200, 202, 203, 203, 203, 206, 208, 213, 214, 219, 220, 233, 237, 238, 244, 245, 249, 252, 253, 253, 256, 256, 257, 257, 261, 262, 266, 273, 279, 292, 294, 296, 298, 313, 317, 322, 322, 328, 330, 333, 336, 337, 340, 341, 344, 346, 351, 353, 357, 361, 363, 364, 364, 368, 370, 378, 381, 382, 385, 386, 393, 396, 400, 415, 426, 429, 429, 441, 445, 450, 452, 452, 458, 459, 464], "q = (1/2, 1/2, 0)": [104, 113, 135, 143, 148, 148, 150, 152, 163, 164, 166, 169, 172, 173, 174, 174, 178, 179, 190, 195, 200, 201, 204, 205, 206, 206, 212, 215, 220, 222, 225, 228, 234, 234, 236, 239, 240, 240, 244, 244, 249, 249, 251, 255, 260, 260, 260, 262, 273, 278, 287, 291, 296, 299, 307, 318, 320, 329, 332, 336, 338, 343, 345, 346, 347, 350, 351, 351, 351, 354, 356, 357, 364, 366, 368, 369, 378, 381, 382, 386, 392, 393, 396, 398, 420, 423, 423, 425, 442, 446, 451, 453, 454, 457, 458, 461], "q = (1/2, 1/2, 1/2)": [115, 118, 119, 122, 125, 130, 136, 140, 140, 142, 143, 145, 157, 157, 173, 191, 195, 196, 200, 203, 204, 205, 209, 213, 217, 218, 223, 223, 226, 226, 237, 241, 241, 244, 246, 247, 250, 253, 254, 254, 257, 257, 259, 261, 266, 268, 270, 271, 271, 274, 276, 280, 286, 288, 314, 316, 319, 321, 322, 326, 330, 330, 333, 334, 336, 336, 338, 340, 348, 352, 355, 359, 368, 369, 377, 381, 382, 384, 385, 387, 391, 395, 396, 404, 416, 428, 431, 431, 442, 445, 452, 452, 454, 460, 460, 464]}, "dispersion_cm-1": {"(ζ, 0, 0)": {"ζ = 0": [0, 0, 0, 139, 146, 150, 155, 157, 157, 164, 167, 169, 172, 174, 176, 178, 179, "…", 454, 454, 457, 459, 461], "ζ = 1/4*": [50, 61, 96, 131, 140, 147, 152, 155, 159, 162, 164, 170, 173, 176, 179, "…", 449, 456, 457, 460, 462], "ζ = 1/2": [95, 95, 116, 118, 142, 148, 153, 158, 162, 166, 166, 169, 173, 174, 180, "…", 449, 457, 457, 461, 463]}, "(0, ζ, 0)": {"ζ = 0": [0, 0, 0, 139, 146, 150, 155, 157, 157, 164, 167, 169, 172, 174, 176, 178, 179, "…", 454, 454, 457, 459, 461], "ζ = 1/4*": [50, 62, 95, 130, 145, 148, 150, 153, 160, 161, 166, 171, 173, 174, 177, "…", 449, 455, 457, 460, 462], "ζ = 1/2": [94, 96, 118, 118, 145, 145, 151, 153, 164, 164, 167, 172, 175, 176, 179, "…", 450, 456, 458, 460, 463]}, "(0, 0, ζ)": {"ζ = 0": [0, 0, 0, 139, 146, 150, 155, 157, 157, 164, 167, 169, 172, 174, 176, 178, 179, "…", 454, 454, 457, 459, 461], "ζ = 1/4*": [50, 65, 87, 134, 138, 143, 153, 154, 161, 167, 169, 170, 176, 176, 179, "…", 449, 455, 458, 460, 463], "ζ = 1/2": [97, 101, 120, 124, 135, 136, 156, 157, 165, 167, 172, 175, 176, 177, 180, "…", 452, 452, 458, 459, 464]}}, "density_of_states": {"bin_width_cm-1": 25, "percent_of_modes": [0, 0, 0, 1, 2, 4, 7, 8, 10, 9, 10, 5, 4, 11, 8, 8, 3, 6, 5]}, "mean_frequency_cm-1": 285, "mean_frequency_by_element_cm-1": {"Ti": 247, "Ge": 204, "Si": 341}, "debye_temperature_of_the_mean_frequency_K": 547, "widest_gap_cm-1": 11, "branch_groups": [{"branches": 54, "range_cm-1": [0, 299], "kinetic_energy_percent": {"Ti": 72, "Si": 18, "Ge": 10}}, {"branches": 30, "range_cm-1": [307, 404], "kinetic_energy_percent": {"Si": 71, "Ti": 27}}, {"branches": 12, "range_cm-1": [415, 465], "kinetic_energy_percent": {"Si": 91}}], "zero_point_energy_meV_per_atom": 53.1, "vibrational_free_energy_meV_per_atom": {"50 K": 53, "100 K": 52, "200 K": 43, "298 K": 26, "600 K": -66, "1000 K": -245}, "vibrational_entropy_J_per_K_mol_atoms": {"50 K": 0.5, "100 K": 3.8, "200 K": 12.9, "298 K": 20.7, "600 K": 36.6, "1000 K": 49.0}, "isochoric_heat_capacity_J_per_K_mol_atoms": {"50 K": 1.8, "100 K": 8.4, "200 K": 17.6, "298 K": 21.1, "600 K": 23.9, "1000 K": 24.6}, "isochoric_specific_heat_at_298_K_J_per_g_K": 0.518, "mean_on_site_force_constant_N_per_m": {"Ti": 187, "Ge": 203, "Si": 207}, "rms_displacement_along_one_axis_at_298_K_Å": {"Ti": 0.062, "Ge": 0.062, "Si": 0.064}, "rms_displacement_along_one_axis_at_0_K_Å": {"Ti": 0.04, "Ge": 0.036, "Si": 0.045}, "rms_displacement_by_axis_at_298_K_Å": {"Ti": {"a": 0.062, "b": 0.062, "c": 0.063}, "Ge": {"a": 0.065, "b": 0.064, "c": 0.06}, "Si": {"a": 0.066, "b": 0.066, "c": 0.061}}}, "ground_state": {"method": "r²SCAN", "program": "dft", "energy_above_hull_meV_per_atom": 8, "magnetic_order": "none"}, "notes_on_the_results": {"notes": ["The zone's boundary is listed only where a wave doubles the cell. The softest mode there has 51% of its kinetic energy on Ti, 26% on Ge and 23% on Si. Ge moves furthest."]}, "run_times": {"this_property": ["r²SCAN single point, 433 runs: from 60 s (32 atoms, 128 k-points) to 7.8 min (64 atoms, 64 k-points) on 16 vCPUs, summing to 20 h.", "phonopy, phonon spectrum and thermal properties from given force constants (32 atoms): 7 s on 4 vCPUs (Intel Xeon).", "phonopy, phonon density of states from given force constants (32 atoms): 3 s on 4 vCPUs (Intel Xeon).", "phonopy, phonon dispersion from given force constants (32 atoms): 1 s on 4 vCPUs (Intel Xeon).", "Together these used 315 vCPU-hours."]}}